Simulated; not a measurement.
{"formula": "AgAlSe2", "space_group": "I-42d", "property": "point defect", "of": {"defect": "Se vacancy"}, "method": {"name": "r²SCAN supercell at one k-point, searched from several starting structures in PBEsol, corrected for its size, and set against HSE06's band edges", "program": "VASP 6.6.1, with our DFT code for the band edges and the permittivity, and pydefect 0.10.1 for the correction", "known_error": "Seven anion vacancies' levels were 0.6 eV from measured ones on average; formation energies were 0.5 eV off for Schottky and Frenkel pairs, nearly all in halides, and a like calculation of neutral oxygen vacancies was 0.8 eV off."}, "notes": ["Charges from +2 to −4 were calculated, in a supercell of 48 atoms whose images lie 11.0 Å apart. There, at one k-point, VASP relaxed 21 defect structures with PBEsol, and then, with r²SCAN, the best at each charge that the defect held. A relaxation stops, often at its first step in the second functional, once it is predicted to gain under 4 meV more in the first or 8 meV in the second, and that gain is counted. One that runs out of steps may have up to 50 meV left. The size correction (after Kumagai and Oba) uses a static permittivity of 8.2 to 8.6 by axis.", "Only the nearest neighbours are listed, so longer bonds may be left out.", "The remaining notes are on the crystal's structure and ground state.", "r²SCAN puts Cu's and Ag's filled d levels too high, so such a compound's gap is typically 0.6 to 1.1 eV too narrow, and can close."], "caution": "Some of these results are doubtful; see the notes after them.", "values": {"host_band_gap_eV": 2.31, "stable_charges": [2, 0, -1], "transition_levels": [{"charges": "+2/0", "above_valence_band_eV": 0.77, "below_conduction_band_eV": 1.53}, {"charges": "0/-1", "above_valence_band_eV": 1.92, "below_conduction_band_eV": 0.38}], "formation_energy_with_fermi_level_at_valence_band_top_eV": {"+2": 0.5, "+1": 2.2, "0": 2.05, "-1": 3.97, "-2": 6.48}, "formation_energy_with_fermi_level_in_mid_gap_eV": 2.05, "growth_for_these_energies": {"favours_the_defect": "most", "chemical_potentials_from_elements_at_0_K_eV": {"Se": -0.9}, "in_equilibrium_with": ["elemental Ag", "solid Al₂Se₃ from the Materials Project"]}, "opposite_growth": {"chemical_potentials_from_elements_at_0_K_eV": {"Se": 0.0}, "in_equilibrium_with": ["elemental Se"], "adds_to_formation_energy_eV": 0.9}, "unpaired_electrons": {"+2": 0, "0": 0, "-1": 1}, "capture_of_a_carrier": {"charge_before": -1, "captures": "hole", "zero_phonon_line_eV": 1.92, "relaxation_energy_eV": 0.33, "mean_phonon_energy_meV": 24, "huang_rhys_factor": null, "classical_barrier_to_nonradiative_capture_eV": 1.95, "emission_peak_if_radiative_eV": 1.6, "emission_width_at_300_K_eV": 0.32}}, "structure": {"cell": {"a": 6.001, "c": 10.935}, "sites": [["Ag", "4a", 0, 0, 0], ["Al", "4b", 0, 0, 0.5], ["Se", "8d", 0.2875, 0.25, 0.125]], "relaxed_in": "r²SCAN", "starting_structure": "a measured one from the Crystallography Open Database"}, "ground_state": {"method": "r²SCAN", "program": "our DFT code", "energy_above_hull_meV_per_atom": 0, "magnetic_order": "none"}, "notes_on_the_results": {"notes": ["Aligned by the mean electrostatic potential, HSE06's valence-band top lies 0.42 eV below r²SCAN's, and its conduction-band bottom 0.12 eV above r²SCAN's, whose gap is 1.76 eV with the supercell's settings. Unless it is said below, a deep level stays put while those edges move, so its depth changes by that edge's shift.", "The level (+2/0) takes more than one electron at once (negative U), and there the charge +1 lies 0.93 eV higher.", "At a charge of +2, one Al atom nearby moves 1.0 Å away from the site, and then has 3 Se at 2.33 Å, while one other Al atom moves 1.0 Å away from the site. At a charge of 0, one Ag atom nearby moves 1.5 Å towards the site, and then has 1 Ag at 2.68 Å, 1 Se at 2.76 Å and 2 Al at 2.79 to 2.84 Å, while one other Ag atom moves 1.4 Å towards the site. At a charge of −1, with one unpaired electron and 71% of the atoms' spin on two Al, two Ag and two Se, one Ag atom nearby moves 1.7 Å towards the site, and then has 2 Al at 2.63 to 2.81 Å, 2 Ag at 2.69 to 3.21 Å and 1 Se at 2.82 Å, while one other Ag atom moves 1.6 Å towards the site.", "At a charge of −1 the defect can capture a hole from the valence-band top, which frees 1.92 eV. The atoms then move, by 6.6 amu^½ Å in mass-weighted distance, and give 0.33 eV to phonons, so the emission peaks at 1.60 eV. Of that relaxation, 0.08 eV is the correction for the cell's size, mostly for the ions' polarisation beyond it. The motion and its forces are only those within the cell. By the forces that set off that motion, the phonons' mean energy is 24 meV, and so the Huang–Rhys factor is 14. That makes the band 0.21 eV wide at half its height in the cold, and 0.32 eV at 300 K. The two states' parabolas cross 1.9 eV up, which is the classical barrier to capture without light. Any error in HSE06's gap passes into these energies. Stiff modes rule the phonons' mean energy, and far softer ones the atoms' motion, so that Huang–Rhys factor can't be trusted. In our tests in GaN, this method's emission peaks were 0.15 to 0.9 eV too low.", "These further numbers aren't settled. At a charge of +1 the search for a trapped electron found one that is bound by 0.76 eV, but only 20% of it lies on its leading atom. The distortion that traps the electron costs 0.55 eV, so that its light would peak at 0.99 eV.", "With the Fermi level at the valence-band top, the formation energy is 10.19 eV at a charge of −3 and 14.22 eV at −4. By these runs those charges are never stable, and in a larger cell the defect may not keep them."]}, "run_times": {"this_property": ["Our DFT code, r²SCAN single point (8 atoms, 75 k-points): 19 s on 4 vCPUs (Intel Xeon).", "Our DFT code, HSE06 single point with band energies (8 atoms, 75 k-points, bands at 2 k-points): 33 s on 16 vCPUs (Intel Xeon).", "Our DFT code, r²SCAN single point with band energies (8 atoms, 5×5×5 k-mesh, bands at 4 k-points): 10 s on 4 vCPUs (Intel Xeon).", "Our DFT code, r²SCAN DFPT Γ-point phonons, permittivity and Born charges with their ground state (8 atoms, 75 k-points, 672-point k-mesh for the field's response in a reduced basis): 12 min on 16 vCPUs (Intel Xeon).", "pydefect, finite-size charge corrections, 28 runs: 2 to 4 s each on 4 vCPUs (AMD EPYC), summing to 85 s.", "Its runs, timed or not, include those on the perfect crystal, and any on an element, but not those behind its hull of competing phases."]}}